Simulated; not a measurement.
{"formula": "SrCd2Sb2", "space_group": "P-3m1", "property": "large polarons", "method": {"name": "r²SCAN+rVV10, by Fröhlich's model and Feynman's solution of it, from the band masses, the Born charges and the vibrations at Γ, with the response to a field in r²SCAN", "program": "dft", "known_error": "In our tests on six simple semiconductors and halides, the electrons' coupling lay within 20% of the value that follows from measurements in five (listed by Devreese, arXiv:cond-mat/0004497) and was half of it in CuCl (whose measured phonon we took from memory), and holes, edges of d or f bands and compounds of Pb, Bi or Po weren't tested."}, "notes": ["Spin–orbit coupling is left out. Where an edge is made of the levels of Sb, other than s levels, it can change that carrier's mass severalfold, and the other values change with the mass.", "Masses are in electron masses, at the polar phonons' energy from each band edge, and α is the Fröhlich coupling. The model leaves out short-range forces, which can trap a carrier whatever its α.", "Here k is in the reciprocal vectors of the cell that is given.", "The remaining notes are on the crystal's structure and ground state.", "The ground state's two gaps alone don't show whether spin–orbit coupling has inverted the bands.", "With spin–orbit coupling a gap in r²SCAN+rVV10 is usually too narrow, unless the bands are inverted, so it needn't be nearer the real one than the gap without."], "caution": "Some of these results are doubtful; see the notes after them.", "structure": {"cell": {"a": 4.723, "c": 7.816}, "sites": [["Sr", "1a", 0, 0, 0], ["Cd", "2d", "1/3", "2/3", 0.3691], ["Sb", "2d", "1/3", "2/3", 0.7496]], "relaxed_in": "r²SCAN+rVV10", "starting_structure": "a measured one from the Crystallography Open Database"}, "values": {"electron_frohlich_coupling": 0.298, "electron_polaron_binding_meV": 5.8, "electron_polaron_mass_m_e": 0.12, "hole_frohlich_coupling": 0.371, "hole_polaron_binding_meV": 7.3, "hole_polaron_mass_m_e": 0.26, "mean_longitudinal_polar_phonon_meV": 20}, "ground_state": {"method": "r²SCAN+rVV10", "program": "dft", "energy_above_hull_meV_per_atom": 0, "magnetic_order": "none"}, "notes_on_the_results": {"notes": ["ε∞ is 12.97 and ε₀ is 20.3, and 1/ε∞ − 1/ε₀, as a mean over directions, is 0.0282. The longitudinal polar modes that screen most lie at about 20 meV.", "Electrons, at a point near k = (0, 0, 0.18): the conductivity mass is 0.12, and α uses ⟨√m⟩² = 0.14. Summed over the polar modes, α is 0.30, and with a mean phonon of 19 meV the length √(ħ/2mω) is 37.1 Å. The polaron is bound by 5.8 meV, and its mass is 0.12. With the band's anisotropy, the coupling is taken to add to the polaron's mass as α = 0.37 would in a round band. By direction and band, the masses run from about 0.077 to 0.85 or more, so one mass stands for them only roughly.", "Holes, at Γ: the conductivity mass is 0.24, and α uses ⟨√m⟩² = 0.24, over 2 bands. Summed over the polar modes, α is 0.37, and with a mean phonon of 20 meV the length √(ħ/2mω) is 28.7 Å. The polaron is bound by 7.3 meV, and its mass is 0.26. By direction and band, the masses run from about 0.058 to 0.80 or more, so one mass stands for them only roughly.", "With so narrow a calculated gap, ε∞ and a light band's mass can be far off, and the polarons' values with them.", "Spin–orbit coupling more than halves the gap in r²SCAN+rVV10, so these values, which leave it out, may be far off.", "The remaining notes are on the crystal's structure and ground state.", "In r²SCAN+rVV10, a gap as narrow as this crystal's is often half the real one, or less."]}, "run_times": {"this_property": ["r²SCAN+rVV10 finite-difference Γ-point phonons with their ground state (5 atoms, 288 k-points): 26 s on 16 vCPUs (AMD EPYC).", "r²SCAN DFPT permittivity and Born charges with their ground state (5 atoms, 288 k-points, 1,125-point k-mesh for the density and further k-points of its own for the field's response): 60 s on 16 vCPUs (AMD EPYC).", "r²SCAN+rVV10 single point with band energies, 2 runs (5 atoms, 196 k-points): 10 s (bands at 56 k-points) and 12 s (bands at 71 k-points) on 4 vCPUs (AMD EPYC).", "r²SCAN+rVV10 single point with band energies, 2 runs (5 atoms, 196 k-points): 5 s (bands at 5 k-points) and 6 s (bands at 1 k-point) on 4 vCPUs (Intel Xeon).", "Together these used 25 vCPU-minutes."]}}